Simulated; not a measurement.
{"film": "amorphous In–Zn oxide (In:Zn = 2:1)", "defect": "one added H", "method": "Plane-wave PAW DFT in VASP 6.6.1, with the potentials In_d, Ga_d_GW, Zn, O and H, at 450 eV, in a periodic amorphous cell of about 72 metal atoms, made self-consistent at the one k-point (¼, ¼, ¼). Each run begins with a rough one in PBEsol, which in a charged cell gives a BRMIX warning, as it starts from neutral atoms. Every run is a single point at a structure that r²SCAN relaxed in our DFT code, in a cell that a learned potential had quenched. A defect's structure is a minimum from a search about one site. It needn't be the lowest there, nor its charge the stable one. The cell has one defect for about 100 O, and a uniform background cancels any charge. Its O are matched to the perfect film's by the least movement, which also names any vacant site, and a distance from the defect is from the nearest of that site and its H. r²SCAN and LAK are meta-GGAs, and HSE06 is a screened hybrid. A shift is a core electron's binding energy, as XPS sees it, less its element's mean in the perfect cell. An initial-state shift has no hole, and is that of the depth of r²SCAN's 1s level, for the metals too. A shift with the hole comes from the cost in total energy of taking an electron from one atom's O 1s, In 3d, Ga 2p or Zn 2p shell and out of the cell, while the valence electrons relax, without spin, and the atoms and the other core electrons are held. That cost less the 1s level's depth is set against its mean over eight O, or two atoms of that metal, drawn at random from the perfect cell, and the difference is added to the initial-state shift. A defect's cell is aligned with the perfect one on the levels of the half of the atoms that lie furthest from the defect. The atoms described are any hydroxyl's O, the nearest metal to any H on metal and, where electrons are trapped, the nearby metal or pair of metals whose spheres gain most s electrons in r²SCAN. Beside an H, those must also match the metals that hold the electrons in our DFT code. If that leaves no O or no metal, the most changed one is added, which is that within 4 Å whose 1s level the defect moves most, up or down. In, Ga and Zn count as bonded to O within 2.65, 2.35 and 2.5 Å, and to H within 2.45, 2.2 and 2.25, and H to O within 1.3.", "film's_making": "The film is modelled by 8 cubic, periodic and stoichiometric cells of 168 atoms, with no surface and no hydrogen of their own. A learned potential cooled each from a melt, at 30 K/ps from 1,900 to 700 K, at no pressure. Most compositions were cooled more slowly, but those like this one then tend to crystallise. r²SCAN relaxed the cells to zero pressure, though a cube keeps a shear stress of about 1 GPa, and aged them: it put a vacancy (neutral, and +2) or a proton at each O, or a hydride beside each metal atom, relaxed, undid that and relaxed again, and kept any form that was over 0.04 eV lower with no O–O or metal–metal bond. A wider search can still find lower ones. A sputtered or ALD film isn't made so, and its structure may differ.", "known_errors": "An initial-state shift can have the wrong sign beside a defect: in our first 450 or so defects, r²SCAN's hole added 0.4 to 1.0 eV at a hydroxyl, and took 0.3 to 1.0 eV from a metal with trapped electrons, 0.2 ± 0.1 from a hydride's metal and 0.1 ± 0.2 from an O beside a vacancy. Beside a charged defect that was alone, with no free carriers, the shifts would be roughly 0.2 eV higher for each positive charge and lower for each negative one, which can be 100% of them, and that isn't added. The few drawn atoms leave the zero of the shifts with a hole unsure by about 0.04 eV, or 8% of a shift of 0.5 eV. In five defects' cells, a cutoff of 600 eV or four k-points moved r²SCAN's shifts by at most 0.01 eV, or 2% of their mean size. Between gases, such shifts were within about 5% of those of PySCF with all electrons, though each metal had only two or three gases. No larger cell was tried, and no second code has repeated a film.", "lab_check": "Against hydroxyls' measured O 1s shifts in eight crystalline hydroxides and oxyhydroxides, r²SCAN's were 14% (0.16 eV) off on average, mostly too small, which passes our bar of 25%. LAK's and HSE06's were 12% off. In amorphous InGaZnO₄, ZnGa₂O₄ and ZnAl₂O₄, seven separations of O 1s from a metal's line, less the same in that metal's own oxide, were 92% (0.23 eV) off in r²SCAN, which misses that bar, though the sources themselves scatter by 0.1 to 0.3 eV. The shifts of metal–metal bonds in GaSe and InSe had the right sign and were 33% too small, but are too few for a test. No shift at a vacancy or a hydride was checked.", "series": "XPS shifts: added H atoms in amorphous In–Zn oxide (In:Zn = 2:1)", "cell": {"name": "cell 1, site 95", "atoms_with_no_defect": "In48 Zn24 O96", "side_Å": 13.05, "film's_density_g/cm³": 6.48}, "charge": "+1", "hydrogen_is": "a hydroxyl", "atoms_within_4_Å_of_the_defect_or_described_below,_by_their_numbers_in_this_cell,_xyz_in_Å": "H 168: 0.00 0.00 0.00; O 164: -0.49 0.08 -0.84; O 95: 0.92 -0.61 1.49; Zn 53: 0.60 1.11 -2.26; In 25: -0.50 0.59 2.47; In 6: -0.55 -1.87 -1.93; O 148: -0.71 2.35 1.32; In 18: 0.36 -2.67 1.45; O 73: 0.51 -3.04 -0.59; In 23: -2.39 0.92 -1.84; O 140: 2.46 1.50 -1.58; O 98: -2.48 -0.26 2.14; O 123: 1.01 -0.61 -3.17; O 94: -0.75 2.48 -2.46; O 110: -1.74 -0.62 -3.08; In 41: 3.07 -0.93 1.67; O 156: -2.68 -2.36 -0.99; O 79: -1.64 -2.99 1.47; O 100: 3.57 -1.28 -0.41; In 16: -1.23 3.63 -0.47; O 147: 2.32 2.45 1.93; In 43: 3.03 -0.68 -2.44; In 26: -3.66 -1.36 0.66", "about_this_form": ["The film doesn't go back once this defect is undone, so its changes include a lasting rearrangement."], "atoms": [{"line": "O 1s of atom 164", "is": "a hydroxyl's O", "neighbours_(and_how_many_O_each_metal_has)": "Zn at 2.06 Å (4 O), In at 2.23 Å (6 O), In at 2.31 Å (6 O); H at 0.980 Å", "from_the_defect_Å": 0.98, "in_the_perfect_film": "Zn at 2.07 Å (4 O), In at 2.12 Å (4 O), In at 2.17 Å (6 O), In at 2.24 Å (6 O)", "moved_from_there_Å": 0.3, "initial-state_shift_in_r²SCAN_eV": 0.66, "of_which_the_change_from_the_perfect_film_eV": 0.69, "shift_with_the_hole_eV": {"r²SCAN": 1.42, "LAK": 1.58, "HSE06": 1.43}}, {"line": "In 3d of atom 6", "is": "the most changed metal within 4 Å", "neighbours": "O at 2.07, 2.07, 2.20, 2.23, 2.35 and 2.38 Å; nearest metal Zn at 3.21 Å", "from_the_defect_Å": 2.74, "in_the_perfect_film": "O at 2.05, 2.07, 2.21, 2.24, 2.29 and 2.42 Å; nearest metal Zn at 3.08 Å", "moved_from_there_Å": 0.15, "initial-state_shift_in_r²SCAN_eV": -0.01, "of_which_the_change_from_the_perfect_film_eV": 0.3, "shift_with_the_hole_eV": {"r²SCAN": -0.03, "LAK": -0.04, "HSE06": 0.0}}], "other_atoms_within_4_Å": {"columns": "the atom (and its neighbours), its distance from the defect in Å, its initial-state shift in r²SCAN, and the change in that from the perfect film, in eV", "rows": ["O 95 (In3) 1.85 0.34 0.23", "Zn 53 (4 O) 2.59 0.50 0.22", "In 25 (5 O, was 4 O) 2.59 0.34 0.10", "O 148 (In3Zn) 2.79 0.19 -0.06", "In 18 (5 O) 3.06 -0.06 0.08", "O 73 (In3) 3.14 -0.22 0.18", "In 23 (6 O) 3.16 0.13 0.26", "O 140 (In3Zn) 3.28 0.91 0.12", "O 98 (In4) 3.28 -0.04 -0.17", "O 123 (In3Zn, was In2Zn) 3.38 0.14 0.30", "O 94 (In3Zn) 3.57 0.44 0.21", "O 110 (In3) 3.59 -0.24 0.10", "In 41 (6 O) 3.61 0.44 0.05", "O 156 (In3Zn) 3.71 -0.05 0.17", "O 79 (In3) 3.71 -0.20 0.22", "O 100 (In4) 3.82 0.27 -0.01", "In 16 (5 O) 3.86 0.41 0.17", "O 147 (In2Zn) 3.89 0.25 0.10", "In 43 (6 O) 3.94 0.55 0.10", "In 26 (6 O) 3.96 0.16 0.19"]}, "initial-state_shifts_in_r²SCAN_of_the_cell's_95_O_other_than_a_hydroxyl's": {"mean_change_from_the_perfect_film_of_the_12_within_4_Å_eV": 0.12, "greatest_eV": {"here": 0.91, "at_the_same_sites_in_the_perfect_film": 0.78}, "number_over_+0.8_eV": {"here": 2, "at_the_same_sites_in_the_perfect_film": 0}}, "rough_addition_to_the_shifts_beside_the_defect_if_it_were_alone,_with_no_background_or_free_carriers,_as_a_point_charge_in_the_film's_calculated_static_permittivity_eV": 0.18, "mean_seconds_for_one_hole_on_16_vCPUs,_with_the_last_two_starting_from_r²SCAN's_orbitals": {"the start in PBEsol": 508, "r²SCAN": 534, "LAK": 596, "HSE06": 2668}, "run_times": ["r²SCAN ground state, with core levels and field gradients, in VASP, 2 runs (168 to 169 atoms): 417 to 677 s each on 16 vCPUs (AMD EPYC).", "single points with a core hole in r²SCAN, then LAK, then HSE06, in VASP, 2 runs (169 atoms): 4,050 to 4,564 s each on 16 vCPUs (AMD EPYC).", "LAK ground state, with core levels and field gradients, in VASP (169 atoms): 973 s on 16 vCPUs (Intel Xeon).", "HSE06 ground state, with core levels and field gradients, in VASP (169 atoms): 2,111 s on 16 vCPUs (Intel Xeon)."]}